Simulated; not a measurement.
{"material": "amorphous Ge₄₅Sb₁₁Se₂₉Te₁₅", "family": "selector and phase-change alloys", "design": {"base": "Ge", "second": "Sb", "second_percent": 11, "third": "Se", "third_percent": 29, "fourth": "Te", "fourth_percent": 15}, "nominal_atomic_percent": {"Ge": 45.0, "Sb": 11.0, "Se": 29.0, "Te": 15.0}, "method": "One cell of this glass, which learned potentials quenched from the melt and DFT then relaxed. One cell's values scatter about the glass's. The melts were cooled under a load, which was chosen to bring six trial glasses near their measured densities. So fast a quench leaves more disorder than a real glass has, and the composition may really crystallise or unmix. VASP then calculated the cells in r²SCAN+rVV10 at one k-point, without spin. A cell counts as relaxed if no force is over 0.15 eV/Å. A learned potential proposes how the ions follow a strain or a field, and directions in which it slides are pinned. That can leave one cell's modulus a fifth too high. The moduli are Voigt's averages, an upper bound. Neighbours are counted within 0.4 Å of the sum of their covalent radii but not across four-membered rings, and their means are over the atoms. The mean bond length averages each kind of bond's median. The formation energy is from the elements' crystals and molecules, whose runs had their own cutoff and k-meshes, with no correction. The electrons' responses are plain r²SCAN's. The spectrum is of independent electrons on a finer mesh, with the empty bands raised by HSE06's shift. Tauc's line is fitted where α is 100,000 to 400,000 per cm. The index is at 1550 nm, from that spectrum alone. The index leaves out the defects' absorption, below the Tauc gap or under 0.25 eV in r²SCAN. A nearly gapless cell's index can be a fifth from the others'.", "check_against_measurements": {"summary": "Against measurements on chalcogenide films and glasses, this method's mean error, and its root-mean-square error in a change, were: density 3% low and 4% (32 cases, and 1 with no value); Young's modulus 14% low and 20% (32 cases); index 7% high and 11% (18 cases); dielectric constant κ 4% high and 24% (8 cases, and 2 with no value); Tauc gap 22% low and 29% (27 cases). Over amorphous materials of all sorts, they were 1% high and 2% for 50 bond lengths, and 1% high and 13% for 53 coordination numbers. Between like materials the Tauc gap did no better than predicting no change. There were too few cases to judge dielectric constant κ. No formation energy or thermal conductivity was compared.", "properties": {"density": {"bar": "met", "least_change_taken_as_resolved": "10%"}, "Young's modulus": {"bar": "missed, with an error in a change of 20%, against a bar of 13% and 44% for predicting no change", "least_change_taken_as_resolved": "22%"}, "refractive index": {"bar": "missed, with an error in a change of 11%, against a bar of 3.5% and 22% for predicting no change", "least_change_taken_as_resolved": "13%"}, "mean bond length": {"bar": "missed, with an error in a change of 2.7% among films, against a bar of 2% and 22% for predicting no change", "least_change_taken_as_resolved": "4%"}, "mean coordination number": {"bar": "missed, with an error in a change of 13% (15% among films), against a bar of 10% and 69% for predicting no change", "least_change_taken_as_resolved": "17%"}}, "failed": {"Tauc gap, between like materials": "an error in a change of 29%, against a bar of 9% and 24% for predicting no change"}}, "atoms_in_the_cell": {"Ge": 44, "Sb": 10, "Se": 28, "Te": 15}, "density_g_per_cm3": 5.326, "youngs_modulus_gpa": 38.003, "mean_coordination": 3.052, "mean_bond_length_angstrom": 2.591, "formation_energy_ev_per_atom": -0.037, "static_dielectric_constant": 29.512, "refractive_index": 4.702, "tauc_gap_ev": 0.435, "bulk_modulus_gpa": 27.875, "shear_modulus_gpa": 14.929, "electronic_dielectric_constant": 17.32, "hse06_gap_between_levels_at_gamma_ev": 0.692, "failures": [], "structure_from_the_learned_potential": {"cubic_cell_side_angstrom": 13.87, "positions_angstrom": {"Ge": [[4.629, 0.708, 9.104], [9.543, 8.26, 10.963], [10.923, 11.018, 13.789], [3.552, 4.203, 8.464], [9.365, 4.658, 12.354], [12.834, 2.587, 11.669], [5.938, 5.829, 6.089], [11.4, 3.602, 1.804], [10.442, 0.648, 5.703], [5.006, 3.584, 6.535], [12.449, 0.174, 7.843], [5.844, 2.004, 3.239], [12.922, 4.703, 8.547], [5.756, 11.848, 13.805], [13.008, 6.536, 10.253], [7.667, 10.412, 13.212], [12.488, 9.473, 2.428], [11.622, 4.1, 13.238], [1.053, 4.743, 1.813], [12.782, 6.176, 12.698], [2.559, 7.893, 2.786], [6.839, 3.396, 9.724], [4.004, 3.286, 4.288], [9.207, 7.027, 5.071], [0.938, 1.065, 8.152], [2.005, 0.768, 1.905], [10.202, 10.57, 6.124], [2.063, 1.775, 4.231], [8.047, 12.434, 2.937], [3.845, 12.61, 12.359], [0.385, 12.424, 4.988], [0.961, 7.67, 7.613], [2.171, 11.267, 13.716], [6.791, 5.943, 9.913], [1.191, 3.482, 8.856], [4.206, 7.659, 6.589], [6.267, 1.958, 0.704], [6.621, 2.01, 7.561], [6.706, 13.578, 6.478], [3.439, 9.365, 0.875], [1.847, 10.249, 5.156], [8.0, 3.161, 3.942], [6.583, 8.912, 7.281], [5.973, 11.387, 9.453]], "Sb": [[11.548, 5.593, 6.452], [12.363, 8.318, 6.761], [3.716, 5.31, 2.441], [12.719, 5.217, 3.615], [13.295, 0.13, 12.559], [4.348, 7.789, 12.691], [11.865, 8.822, 9.576], [8.075, 6.232, 0.329], [11.993, 1.048, 2.302], [0.249, 10.765, 10.06]], "Se": [[5.841, 13.612, 4.188], [2.284, 9.667, 7.483], [0.413, 2.312, 0.893], [5.167, 10.675, 1.918], [11.0, 0.154, 13.844], [0.385, 8.537, 4.087], [7.235, 5.67, 4.031], [13.24, 11.753, 7.115], [6.398, 13.467, 10.482], [7.012, 8.184, 12.365], [3.952, 9.144, 4.414], [1.403, 7.235, 9.919], [0.994, 6.427, 0.025], [1.143, 3.516, 11.256], [7.371, 13.491, 0.702], [0.291, 10.202, 12.653], [4.375, 6.323, 9.187], [9.759, 5.788, 10.286], [7.882, 10.063, 9.026], [9.392, 0.747, 3.332], [8.95, 10.204, 1.332], [4.557, 2.866, 10.443], [9.359, 11.265, 11.8], [7.694, 6.596, 7.638], [8.979, 3.786, 1.733], [1.108, 12.419, 1.762], [9.004, 12.815, 6.805], [5.177, 11.844, 7.223]], "Te": [[7.924, 9.458, 4.959], [11.466, 2.731, 9.419], [5.469, 5.043, 13.838], [11.359, 11.452, 3.848], [12.046, 12.787, 10.268], [2.203, 13.564, 10.008], [3.744, 1.286, 0.022], [9.0, 2.912, 6.496], [2.55, 0.14, 6.2], [10.766, 7.354, 2.86], [2.074, 5.892, 6.051], [10.989, 8.011, 13.254], [8.236, 2.38, 11.686], [13.584, 2.59, 4.937], [4.028, 10.182, 10.75]]}}, "structure_relaxed_by_dft": {"cubic_cell_side_angstrom": 13.859, "positions_angstrom": {"Ge": [[4.65, 0.709, 9.083], [9.474, 8.266, 10.938], [10.792, 10.968, 0.0], [3.58, 4.195, 8.43], [9.377, 4.641, 12.439], [12.886, 2.655, 11.745], [5.915, 5.965, 6.069], [11.473, 3.635, 2.015], [10.596, 0.603, 5.804], [5.042, 3.672, 6.489], [12.366, 0.379, 7.897], [5.787, 2.016, 3.181], [13.015, 4.777, 8.503], [5.638, 11.762, 13.738], [13.043, 6.558, 10.267], [7.586, 10.374, 13.194], [12.672, 9.347, 2.312], [11.653, 4.127, 13.39], [1.11, 4.89, 1.75], [12.797, 6.228, 12.728], [2.63, 7.979, 2.958], [6.95, 3.297, 9.697], [4.018, 3.404, 4.266], [9.119, 6.919, 4.93], [0.901, 1.141, 8.119], [2.086, 0.551, 1.929], [10.433, 10.62, 6.038], [2.18, 1.73, 4.219], [7.606, 12.329, 2.929], [3.789, 12.414, 12.159], [0.117, 12.573, 4.864], [0.944, 7.747, 7.619], [2.127, 11.117, 13.605], [6.88, 5.841, 9.869], [1.24, 3.506, 8.898], [4.16, 7.755, 6.812], [6.148, 1.922, 0.656], [6.645, 2.029, 7.459], [6.768, 13.553, 6.433], [3.372, 9.219, 0.84], [1.654, 10.406, 5.165], [8.164, 2.457, 3.774], [6.736, 8.876, 7.258], [6.063, 11.354, 9.411]], "Sb": [[11.419, 5.603, 6.45], [12.276, 8.353, 6.815], [3.747, 5.529, 2.545], [12.866, 5.272, 3.76], [13.22, 0.129, 12.551], [4.236, 7.615, 12.641], [11.808, 8.842, 9.609], [7.913, 6.299, 0.238], [12.123, 1.031, 2.293], [0.11, 10.877, 10.059]], "Se": [[5.661, 13.63, 4.196], [2.012, 9.892, 7.52], [0.377, 1.953, 0.907], [5.128, 10.539, 1.872], [10.945, 0.346, 13.838], [0.428, 8.491, 4.116], [7.062, 5.824, 3.972], [13.032, 11.935, 7.025], [6.406, 13.432, 10.502], [6.906, 8.148, 12.291], [3.847, 9.358, 4.573], [1.425, 7.361, 9.936], [1.025, 6.656, 0.061], [1.206, 3.584, 11.319], [7.216, 13.448, 0.7], [0.123, 10.185, 12.612], [4.497, 6.266, 9.203], [9.843, 5.783, 10.381], [8.02, 10.068, 8.993], [9.321, 0.384, 3.323], [8.814, 10.071, 1.35], [4.647, 2.862, 10.403], [9.315, 11.256, 11.832], [7.817, 6.525, 7.601], [9.072, 3.878, 2.064], [1.302, 12.145, 1.817], [9.068, 12.785, 6.847], [5.27, 11.808, 7.16]], "Te": [[8.106, 9.433, 4.961], [11.509, 2.864, 9.519], [5.403, 5.034, 13.62], [11.522, 11.388, 3.652], [11.813, 12.886, 10.219], [2.182, 13.624, 9.975], [3.653, 1.176, 13.793], [9.001, 2.9, 6.284], [2.554, 0.166, 6.274], [10.865, 7.343, 2.818], [2.08, 5.915, 6.121], [10.921, 8.018, 13.266], [8.346, 2.304, 11.691], [13.698, 2.591, 4.93], [4.134, 10.003, 10.578]]}}, "run_times": ["melt and quench on a learned NEP in LAMMPS, and an anneal on PET-MAD-S 1.6, 6 runs (97 to 103 atoms): 1,157 to 1,234 s each on 4 vCPUs (AMD EPYC).", "r²SCAN+rVV10 relaxation in VASP, 6 runs (97 to 103 atoms): 301 to 1,877 s each on 16 vCPUs (AMD EPYC, Intel Xeon).", "r²SCAN response to a field in VASP, 4 runs (97 to 103 atoms): 1,417 to 3,755 s each on 16 vCPUs (AMD EPYC, Intel Xeon).", "r²SCAN+rVV10 force constants in VASP, 4 runs (97 to 103 atoms): 462 to 606 s each on 16 vCPUs (AMD EPYC).", "r²SCAN+rVV10 elastic constants in VASP, 6 runs (97 to 103 atoms): 677 to 1,508 s each on 16 vCPUs (AMD EPYC).", "HSE06 levels in VASP, 4 runs (97 to 103 atoms): 218 to 315 s each on 16 vCPUs (AMD EPYC).", "r²SCAN optical spectrum in VASP, 4 runs (97 to 103 atoms): 414 to 729 s each on 16 vCPUs (AMD EPYC, Intel Xeon)."]}